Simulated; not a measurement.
{"formula": "Sr3AsN", "space_group": "Imma", "property": "effective masses", "method": {"name": "r²SCAN+rVV10 without spin–orbit coupling or phonons, as the bare bands' conductivity masses, averaged over each edge's carriers at 300 K", "program": "The DFT code and BoltzTraP2 26.3.1", "known_error": "In our tests against HSE06 with spin–orbit coupling, r²SCAN's mean masses were 8% off for the electrons of 12 semiconductors and 13% off for the holes of nine, which were mostly too light."}, "notes": ["A carrier's mass is the harmonic mean over directions.", "The distance to the next band is the least at one k-point, among the states within 0.1 eV of the edge."], "caution": "The crystal's structure or ground state is in some doubt; see the notes after the results.", "structure": {"cell": {"a": 7.136, "b": 10.107, "c": 7.205}, "sites": [["Sr", "4e", 0, 0.25, 0.0685], ["Sr", "8g", 0.25, 0.5366, 0.25], ["As", "4e", 0, 0.25, 0.5055], ["N", "4a", 0, 0, 0]], "relaxed_in": "r²SCAN+rVV10", "starting_structure": "a calculated one from the Alexandria database"}, "values": {"electron_mass_mₑ": 0.42, "electron_masses_by_direction_mₑ": {"along a": 0.37, "along c": 0.38, "along b": 0.55}, "electron_density_of_states_mass_mₑ": 0.51, "effective_density_of_conduction_states_at_300_K_per_cm3": 9.1e+18, "conduction_bottom_at": "Γ", "distance_to_the_next_conduction_band_eV": 0.0, "hole_mass_mₑ": 0.8, "hole_masses_by_direction_mₑ": {"along c": 0.63, "along a": 0.68, "along b": 1.4}, "hole_density_of_states_mass_mₑ": 0.91, "effective_density_of_valence_states_at_300_K_per_cm3": 2.2e+19, "valence_top_at": "Γ", "distance_to_the_next_valence_band_eV": 0.0}, "ground_state": {"method": "r²SCAN+rVV10", "program": "dft", "energy_above_hull_meV_per_atom": 9, "magnetic_order": "none"}, "notes_on_the_results": {"notes": ["The remaining notes are on the crystal's structure and ground state.", "The crystal lies 9 meV per atom above another structure of this formula, one built by analogy with a form of Ca₃AsN, in space group Pnma.", "At its size, the gap in r²SCAN+rVV10 is typically 20 to 40% too narrow, by our tests, and can be under half the real one."]}, "run_times": {"this_property": ["r²SCAN+rVV10 single point with band energies, 6 runs (10 atoms, 108 k-points): from 6 s (bands at 38 k-points) to 13 s (bands at 320 k-points) on 16 vCPUs (AMD EPYC), summing to 64 s.", "BoltzTraP2, band interpolation and Boltzmann transport (10 atoms, 6 bands, 609 irreducible k-points): 15 s on 4 vCPUs (Intel Xeon).", "Together these used 18 vCPU-minutes."]}}